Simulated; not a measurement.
{"formula": "K3ScSb2Se6", "space_group": "C2/m", "property": "relaxed structure and formation energy", "method": {"name": "r²SCAN+rVV10", "program": "dft"}, "notes": ["A learned potential took the relaxation's first steps, and DFT finished it. No distortion of lower symmetry was looked for, except any that an order of spins or orbitals brings, so the crystal may be unstable against one.", "The values with spin–orbit coupling rest on a further run, with no atom moved. All the others leave it out.", "The hull is built from a list of measured and predicted phases of these elements, in the same method. Most of those were relaxed by a learned potential and then loosely by DFT, which in a few left the potential's cell as it was.", "In our tests the cohesive energies of 22 transition metals missed by 0.4 eV per atom on average, and a compound carries its elements' errors in proportion.", "A label such as K1 counts that element's sites, in the structure's order.", "The formation energy is relative to bcc K, hcp Sc (ferromagnetic in r²SCAN+rVV10, unlike the real metal; the moments lower that metal by about 40 meV per Sc atom), rhombohedral Sb and trigonal Se.", "Our list of phases has no other structure of this formula, so none was compared.", "The gap in r²SCAN+rVV10 is typically 20 to 30% too narrow, by our tests."], "values": {"formation_energy_eV_per_atom": -1.16, "energy_above_hull_meV_per_atom": 13, "cohesive_energy_eV_per_atom": 3.56, "band_gap_eV": 1.53, "gap_is_direct": false, "least_direct_gap_eV": 1.59, "density_g_per_cm3": 4.38, "volume_Å3_per_atom": 27.78, "magnetic_order": "none", "formation_energy_with_spin_orbit_eV_per_atom": -1.154, "band_gap_with_spin_orbit_eV": 1.47, "least_direct_gap_with_spin_orbit_eV": 1.54, "dimensions_of_bonding": 3, "is_polar": false, "nearest_neighbours_Å": {"Sc–Se": 2.75, "Sb–Se": 2.88, "K–Se": 3.23}, "neighbours": {"K1": "6 Se (4 at 3.23 and 2 at 3.33 Å) [KSe₆ octahedron, angles 76 to 104°]", "K2": "6 Se (2 at 3.23, 2 at 3.26 and 2 at 3.30 Å) [KSe₆ octahedron, angles 75 to 103°]", "Sc": "6 Se (4 at 2.75 and 2 at 2.76 Å) [ScSe₆ octahedron]", "Sb": "6 Se at 2.88 Å [SbSe₆ octahedron, angles 83 to 94°]", "Se1": "1 Sc at 2.76 Å, 2 Sb at 2.88 Å and 3 K (2 at 3.26 and 1 at 3.33 Å)", "Se2": "1 Sc at 2.75 Å, 2 Sb at 2.88 Å and 3 K (2 at 3.23 and 1 at 3.30 Å)"}, "lowest_mixture_of_other_formulas": [{"formula": "KSbSe2", "space_group": "P-1", "share_of_atoms": 0.667, "formation_energy_eV_per_atom": -0.814, "structure_is_from": "the Materials Project"}, {"formula": "KScSe2", "space_group": "R-3m", "share_of_atoms": 0.333, "formation_energy_eV_per_atom": -1.891, "structure_is_by_analogy": true}], "energy_above_that_mixture_meV_per_atom": 13}, "structure": {"cell": {"a": 7.153, "b": 12.386, "c": 7.893, "beta": 107.6}, "sites": [["K", "2a", 0, 0, 0], ["K", "4g", 0, 0.3283, 0], ["Sc", "2d", 0, 0.5, 0.5], ["Sb", "4h", 0, 0.1661, 0.5], ["Se", "4i", 0.2493, 0, 0.7053], ["Se", "8j", 0.2275, 0.3403, 0.7034]], "relaxed_in": "r²SCAN+rVV10", "before_relaxation": {"source": "a calculated one from the Alexandria database", "space_group": "C2/m", "cell": {"a": 7.238, "b": 12.538, "c": 8.017, "beta": 107.52}, "sites": [["K", "2a", 0, 0, 0], ["K", "4g", 0, 0.3287, 0], ["Sc", "2d", 0, 0.5, 0.5], ["Sb", "4h", 0, 0.1661, 0.5], ["Se", "4i", 0.2484, 0, 0.702], ["Se", "8j", 0.2263, 0.3405, 0.7007]]}}, "notes_on_the_results": {"notes": ["Through its 6 Se, Sc shares edges with 6 Sb. Through its 6 Se, Sb shares edges with 3 Sc and 3 Sb. That count leaves out K.", "No moments survive from a start with parallel spins.", "The band gap is indirect, from the zone-boundary point k = (0.5, 0.5, 0) to the zone-boundary point k = (0, 0, 0.5). The least direct gap lies at the zone-boundary point k = (0, 0, 0.5). Here k is in the reciprocal axes of the conventional cell."], "on_the_method": {"known_error": "On compounds with a large volume per atom in our tests, it missed measured formation enthalpies by 0.06 eV per atom and volumes by 1.7% on average. Its competing phases and elements may have used any of our builds. Put on one zero, their energies agreed within 0.13 meV per atom in nine of ten, but about one magnetic run in fifty ended in another state."}}, "run_times": {"relaxation_and_ground_state": ["The learned potential PET-MAD, first guess at the structure, which DFT may not use (12 atoms): 10 s on 4 vCPUs (AMD EPYC).", "r²SCAN+rVV10 single point, 2 runs (12 atoms): 9 s (3×3×3 k-mesh) and 28 s (30 k-points, spin-polarised) on 4 vCPUs (Intel Xeon).", "r²SCAN+rVV10 single point (12 atoms, 135 k-points): 11 s on 16 vCPUs (Intel Xeon).", "r²SCAN+rVV10 relaxation (12 atoms, 30 k-points, 5 steps): 7 s on 16 vCPUs (Intel Xeon).", "r²SCAN+rVV10 single point with band energies, 2 runs (12 atoms, 30 k-points): 10 s (bands at 46 k-points) and 14 s (bands at 78 k-points) on 16 vCPUs (Intel Xeon).", "r²SCAN+rVV10+SOC single point with band energies (12 atoms, 3×3×3 k-mesh, bands at 11 k-points): 17 s on 16 vCPUs (Intel Xeon).", "Together these used 19 vCPU-minutes."]}}